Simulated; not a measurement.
{"formula": "Sc3RuZn2", "space_group": "Cmmm", "property": "optical response and colour of a metal", "method": {"name": "r²SCAN", "program": "dft", "known_error": "In our tests on 21 metals, its reflectance near 633 nm missed the measured one by 4 percentage points in the median, but by 19 to 28 in copper, TiN and AuAl₂, and in an earlier test by 38 in VN."}, "notes": ["The spectrum is that of independent particles, without local fields or spin–orbit coupling. The free electrons' damping isn't calculated, but taken as 0.1 eV. The transitions between bands are smeared by 0.1 eV, and their lifetimes, which would smooth peaks and dips, are left out.", "A reflectance is a flat surface's at normal incidence, and the colour is that of its mirror reflection in daylight. They and ε are means over polarisations. The film is free-standing and has that mean ε, and the sunlight is AM1.5G. The sphere is far smaller than the wavelength, and a value for a range is a mean over photon energy.", "The lowest plasmon is taken as the first energy at which ε₁ rises through zero with an ε₂ under 2, or under 5 if that zero is sharp. The strongest peak of energy loss can lie far higher. Over 8 eV ε₁ often grazes zero, so the plasmon can be many eV wide, and another zero could have counted. Its energy hasn't been tested against measurement."], "values": {"unscreened_plasma_energy_of_free_electrons_eV": 3.64, "least_unscreened_plasma_energy_over_polarisations_eV": 2.7, "polarisation_of_plasmon_and_onset": "along c", "lowest_plasmon_eV": 13.36, "interband_onset_eV": null, "reflectance_percent": {"450 nm": 48, "550 nm": 50, "633 nm": 49, "650 nm": 49}, "permittivity_at_633_nm": {"ε1": 4.6, "ε2": 18}, "interband_ε2": {"0.5 eV": 67, "0.75 eV": 31, "1 eV": 17, "1.25 eV": 14, "1.5 eV": 14, "2 eV": 18, "3 eV": 13, "5 eV": 8.9}, "colour_CIELAB": {"L*": 76, "a*": -2, "b*": 2, "C*": 2}, "sunlight_absorbed_by_an_opaque_piece_percent": 46, "daylight_through_a_10_nm_film_percent": 25, "width_of_hyperbolic_range_eV": 0.0, "absorption_of_a_small_sphere_in_water_um2_per_um3": {"400 to 700 nm": 15, "700 to 1350 nm": 7.9}, "mean_interband_ε2_from_800_to_2500_nm": 24}, "structure": {"cell": {"a": 4.664, "b": 13.89, "c": 3.284}, "sites": [["Sc", "2a", 0, 0, 0], ["Sc", "4i", 0, 0.343, 0], ["Ru", "2c", 0.5, 0, 0.5], ["Zn", "4j", 0, 0.1685, 0.5]], "relaxed_in": "r²SCAN", "starting_structure": "a calculated one from the Alexandria database"}, "ground_state": {"method": "r²SCAN", "program": "dft", "energy_above_hull_meV_per_atom": 1, "magnetic_order": "none"}, "notes_on_the_results": {"notes": ["The free electrons' plasma energy is 3.64 eV (3.7 along a, 2.7 along b and 4.4 along c). The plasmon is given for light polarised along c, where the crystal conducts best. That polarisation's ε₁ first rises through zero at 1.22 eV, but with an ε₂ of 16 that is too damped to count as a plasmon. The lowest zero that is sharp, or has little loss, is the plasmon at 13.36 eV.", "Up to 8 eV, the mean ε₂ of the transitions between bands has a local peak of 19 at 2.1 eV. For light polarised along c, the ε₂ of the transitions between bands is already over 1 at 0.3 eV, the lowest energy that is looked at, so no onset is given. A clear window, in which it stays under 1 just above the plasmon, is looked for only where the plasmon lies under 5 eV.", "At 633 nm, depending on the polarisation, it reflects 47% along a, 52% along b and 46% along c, a contrast of 6 points.", "Between 0.5 and 5 eV, a small sphere of it in water absorbs with its most prominent peak at 1.49 eV, where its cross-section for each volume is 11 μm² per μm³ and ε is −1.8 + 9.7i for the polarisation that absorbs most. By 5 eV that cross-section has risen further, to 59. The sphere's plasmon needs ε₁ near −3.5 and a small ε₂.", "From 2.49 eV to 2.95 eV, ε₁ is negative for one polarisation and positive for another, and that is the widest of several such stretches. But to count as hyperbolic it has to be larger in size than ε₂ in both, and no such range is 0.05 eV wide. Within that stretch it comes nearest at 2.72 eV, where ε is −2.4 + 14i along a, −1.4 + 16i along b and 2.5 + 12i along c."]}, "run_times": {"this_property": ["r²SCAN single point with independent-particle optics (6 atoms, 560 k-points, 140-point k-mesh for the optics, 90 bands, k·p interpolation between the k-points): 50 s on 4 vCPUs (AMD EPYC)."]}}